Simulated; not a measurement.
{"series": "CH2CHC*, on the clean faces of conductors", "what_changes": "the face", "about": "These values are gathered from the members' own records, and the series may have further members that aren't given here. A pair of members is compared in the methods that have both. The methods disagree on it if two put it in opposite orders, each by more than any stated margin, and it's otherwise too close to tell if one is within that margin. Signs are counted likewise. A percentage is null where the mean size is within the margin. Agreement between methods doesn't show that they're right.", "quantities": [{"quantity": "the energy of 3 CH4(g) → CH2CHC* + 4.5 H2(g), in eV", "methods_and_checks": ["Plane-wave PAW DFT. rev-vdW-DF2 made the structures and vibrations, from starts that learned potentials proposed, and r²SCAN+rVV10, optB88-vdW and RPBE are single points on those structures. optB88-vdW is close kin to rev-vdW-DF2, so their agreement shows little, and RPBE has no dispersion, so it binds large fragments too weakly. A star marks what is adsorbed. Each fragment is alone in its cell on a clean face, where a film that grows is crowded and rough. Energies are electronic, with no zero-point energy unless they say so. Against 9 binding energies of H, O and small molecules on Ru, Rh and Ir, derived from measurements, the mean absolute error was 0.33 eV (29% of the mean size) in rev-vdW-DF2, 0.49 (43%) in r²SCAN+rVV10, 0.33 (29%) in optB88-vdW and 0.29 (25%) in RPBE. In rev-vdW-DF2, all of them were too strong. RPBE's error is mostly that of NH₃ and two alkanes, which it binds too weakly or not at all. In rev-vdW-DF2, 7 differences between them of over 0.2 eV (0.61 on average) were 25% off, and 100% had the right sign. So rev-vdW-DF2 missed our pass mark (0.2 eV and 25%, with differences under 50% off and 85% right in sign). Trends between faces are barely tested. No measured case had a halogen, a precursor or a large ligand, or was on Mo or a compound."], "members": [{"member": "Al₃Sc(111)", "rev-vdW-DF2": 3.35, "r²SCAN+rVV10": 3.76, "optB88-vdW": 3.26, "RPBE": 4.35}, {"member": "Al₃Ta(110)", "rev-vdW-DF2": 3.52, "r²SCAN+rVV10": 4.0, "optB88-vdW": 3.44, "RPBE": 4.49}, {"member": "Al₃Ti(110)", "rev-vdW-DF2": 3.28, "r²SCAN+rVV10": 3.75, "optB88-vdW": 3.2, "RPBE": 4.29}, {"member": "C49-TiSi₂(021)", "rev-vdW-DF2": 2.86, "r²SCAN+rVV10": 3.24, "optB88-vdW": 2.86, "RPBE": 3.95}, {"member": "C54-TiSi₂(111)", "rev-vdW-DF2": 3.33, "r²SCAN+rVV10": 3.76, "optB88-vdW": 3.32, "RPBE": 4.34}, {"member": "C54-TiSi₂(131)", "rev-vdW-DF2": 2.55, "r²SCAN+rVV10": 2.92, "optB88-vdW": 2.5, "RPBE": 3.55}, {"member": "Co(0001)", "rev-vdW-DF2": 2.95, "r²SCAN+rVV10": 3.49, "optB88-vdW": 3.07, "RPBE": 4.27}, {"member": "CoSi(100)", "rev-vdW-DF2": 3.2, "r²SCAN+rVV10": 3.5, "optB88-vdW": 3.22, "RPBE": 4.31}, {"member": "CsCl-type RuSi(110)", "rev-vdW-DF2": 3.27, "r²SCAN+rVV10": 3.62, "optB88-vdW": 3.32, "RPBE": 4.44}, {"member": "D0₂₃-ZrAl₃(110)", "rev-vdW-DF2": 3.18, "r²SCAN+rVV10": 3.66, "optB88-vdW": 3.1, "RPBE": 4.16}, {"member": "HfSi(210)", "rev-vdW-DF2": 2.85, "r²SCAN+rVV10": 3.23, "optB88-vdW": 2.8, "RPBE": 3.86}, {"member": "Ir(100)", "rev-vdW-DF2": 2.14, "r²SCAN+rVV10": 2.28, "optB88-vdW": 2.23, "RPBE": 3.25}, {"member": "Ir(111)", "rev-vdW-DF2": 2.3, "r²SCAN+rVV10": 2.48, "optB88-vdW": 2.41, "RPBE": 3.44}, {"member": "Ir(211)", "rev-vdW-DF2": 1.95, "r²SCAN+rVV10": 2.1, "optB88-vdW": 2.1, "RPBE": 3.14}, {"member": "IrSi(011)", "rev-vdW-DF2": 3.27, "r²SCAN+rVV10": 3.64, "optB88-vdW": 3.24, "RPBE": 4.15}, {"member": "Mo(110)", "rev-vdW-DF2": 1.9, "r²SCAN+rVV10": 2.14, "optB88-vdW": 1.97, "RPBE": 3.0}, {"member": "Mo(321)", "rev-vdW-DF2": 1.49, "r²SCAN+rVV10": 1.68, "optB88-vdW": 1.6, "RPBE": 2.59}, {"member": "Mo₃Si(110)", "rev-vdW-DF2": 2.96, "r²SCAN+rVV10": 3.38, "optB88-vdW": 2.98, "RPBE": 3.95}, {"member": "Mo₅Si₃(110)", "rev-vdW-DF2": 2.87, "r²SCAN+rVV10": 3.26, "optB88-vdW": 2.9, "RPBE": 3.93}, {"member": "Ni(111)", "rev-vdW-DF2": 3.11, "r²SCAN+rVV10": 3.61, "optB88-vdW": 3.14, "RPBE": 4.27}, {"member": "NiSi(010)", "rev-vdW-DF2": 2.44, "r²SCAN+rVV10": 2.58, "optB88-vdW": 2.43, "RPBE": 3.46}, {"member": "NiSi(111)", "rev-vdW-DF2": 2.93, "r²SCAN+rVV10": 3.13, "optB88-vdW": 2.95, "RPBE": 3.98}, {"member": "NiSi₂(111)", "rev-vdW-DF2": 3.65, "r²SCAN+rVV10": 3.98, "optB88-vdW": 3.6, "RPBE": 4.53}, {"member": "Ni₂Al₃(10-11)", "rev-vdW-DF2": 2.66, "r²SCAN+rVV10": 2.95, "optB88-vdW": 2.57, "RPBE": 3.49}, {"member": "Pt(111)", "rev-vdW-DF2": 2.57, "r²SCAN+rVV10": 2.64, "optB88-vdW": 2.67, "RPBE": 3.75}, {"member": "PtSi(011)", "rev-vdW-DF2": 3.71, "r²SCAN+rVV10": 3.91, "optB88-vdW": 3.72, "RPBE": 4.5}, {"member": "Rh(100)", "rev-vdW-DF2": 2.3, "r²SCAN+rVV10": 2.46, "optB88-vdW": 2.39, "RPBE": 3.41}, {"member": "Rh(111)", "rev-vdW-DF2": 2.57, "r²SCAN+rVV10": 2.78, "optB88-vdW": 2.64, "RPBE": 3.71}, {"member": "Rh(211)", "rev-vdW-DF2": 2.1, "r²SCAN+rVV10": 2.26, "optB88-vdW": 2.21, "RPBE": 3.3}, {"member": "Ru(0001)", "rev-vdW-DF2": 2.17, "r²SCAN+rVV10": 2.35, "optB88-vdW": 2.32, "RPBE": 3.39}, {"member": "Ru(10-11)", "rev-vdW-DF2": 1.84, "r²SCAN+rVV10": 1.99, "optB88-vdW": 2.01, "RPBE": 3.07}, {"member": "Ru(10-15)", "rev-vdW-DF2": 1.7, "r²SCAN+rVV10": 1.86, "optB88-vdW": 1.85, "RPBE": 2.95}, {"member": "ScSi(010)", "rev-vdW-DF2": 3.25, "r²SCAN+rVV10": 3.64, "optB88-vdW": 3.15, "RPBE": 4.17}, {"member": "TaSi₂(10-12)", "note": "It moves an atom of the slab by 0.87 Å, so it doesn't simply lie on the face as that was cut.", "rev-vdW-DF2": 2.57, "r²SCAN+rVV10": 2.89, "optB88-vdW": 2.58, "RPBE": 3.73}, {"member": "TiN(100)", "rev-vdW-DF2": 4.43, "r²SCAN+rVV10": 4.7, "optB88-vdW": 4.36, "RPBE": 5.47}, {"member": "TiSi(210)", "rev-vdW-DF2": 2.99, "r²SCAN+rVV10": 3.41, "optB88-vdW": 2.96, "RPBE": 4.03}, {"member": "Ti₅Si₃(0001)", "note": "It has no spin in r²SCAN+rVV10, which would make the slab a stronger magnet. Its energy includes rev-vdW-DF2's change with spin less the clean slab's, of -0.01 eV. It had the program's warning on its electronic state: unconfirmed state.", "rev-vdW-DF2": 2.04, "r²SCAN+rVV10": 2.37, "optB88-vdW": 2.06, "RPBE": 3.23}, {"member": "ZrSi₂(021)", "rev-vdW-DF2": 2.83, "r²SCAN+rVV10": 3.23, "optB88-vdW": 2.82, "RPBE": 3.9}, {"member": "hexagonal MoSi₂(10-11)", "rev-vdW-DF2": 3.0, "r²SCAN+rVV10": 3.31, "optB88-vdW": 2.98, "RPBE": 4.08}, {"member": "tetragonal MoSi₂(110)", "rev-vdW-DF2": 2.39, "r²SCAN+rVV10": 2.73, "optB88-vdW": 2.41, "RPBE": 3.45}, {"member": "tetragonal MoSi₂(112)", "rev-vdW-DF2": 2.56, "r²SCAN+rVV10": 2.83, "optB88-vdW": 2.56, "RPBE": 3.53}, {"member": "β-Mo₂N(001)", "note": "It had the program's warning on its electronic state: density in vacuum.", "rev-vdW-DF2": 2.12, "r²SCAN+rVV10": 2.43, "optB88-vdW": 2.17, "RPBE": 3.3}, {"member": "γ-TiAl(110)", "rev-vdW-DF2": 3.08, "r²SCAN+rVV10": 3.47, "optB88-vdW": 3.03, "RPBE": 4.0}, {"member": "δ-Ni₂Si(100)", "rev-vdW-DF2": 3.31, "r²SCAN+rVV10": 3.52, "optB88-vdW": 3.4, "RPBE": 4.32}, {"member": "ε-TaN(10-11)", "rev-vdW-DF2": 2.02, "r²SCAN+rVV10": 2.17, "optB88-vdW": 1.99, "RPBE": 3.14}, {"member": "η₂-CuAl(001)", "rev-vdW-DF2": 3.69, "r²SCAN+rVV10": 4.2, "optB88-vdW": 3.57, "RPBE": 4.63}, {"member": "θ-CuAl₂(001)", "rev-vdW-DF2": 3.03, "r²SCAN+rVV10": 3.42, "optB88-vdW": 2.89, "RPBE": 3.81}, {"member": "θ-CuAl₂(101)", "rev-vdW-DF2": 3.72, "r²SCAN+rVV10": 4.03, "optB88-vdW": 3.65, "RPBE": 4.64}], "agreement": {"margin": 0.05, "all methods but RPBE": {"on_each_member's_sign": {"agree": 48, "disagree": 0}, "on_each_pair's_order": {"agree": 1005, "disagree": 40, "too_close_to_tell": 83}}, "all methods": {"on_each_member's_sign": {"agree": 48, "disagree": 0}, "on_each_pair's_order": {"agree": 984, "disagree": 57, "too_close_to_tell": 87}}, "r²SCAN+rVV10 against rev-vdW-DF2": {"on_each_member's_sign": {"agree": 48, "disagree": 0}, "on_each_pair's_order": {"agree": 1033, "disagree": 14, "too_close_to_tell": 81}, "mean_difference": 0.307, "mean_absolute_difference_as_percent_of_the_mean_size": 11.0, "mean_absolute_difference_in_changes_between_members_as_percent_of_their_mean_size": 19.5}, "optB88-vdW against rev-vdW-DF2": {"on_each_member's_sign": {"agree": 48, "disagree": 0}, "on_each_pair's_order": {"agree": 1035, "disagree": 7, "too_close_to_tell": 86}, "mean_difference": 0.0125, "mean_absolute_difference_as_percent_of_the_mean_size": 2.3, "mean_absolute_difference_in_changes_between_members_as_percent_of_their_mean_size": 12.9}, "RPBE against rev-vdW-DF2": {"on_each_member's_sign": {"agree": 48, "disagree": 0}, "on_each_pair's_order": {"agree": 1009, "disagree": 22, "too_close_to_tell": 97}, "mean_difference": 1.06, "mean_absolute_difference_as_percent_of_the_mean_size": 37.8, "mean_absolute_difference_in_changes_between_members_as_percent_of_their_mean_size": 19.4}}}]}